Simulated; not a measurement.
{"formula": "Y4C2Te", "space_group": "R-3m", "property": "plasma frequency and Fermi velocity", "method": {"name": "r²SCAN+rVV10", "program": "The DFT code and BoltzTraP2 26.3.1", "known_error": "In our tests on 28 metals, its plasma frequencies missed the measured ones by 13% in the median and were mostly too high, most of all in the magnets Fe and FeSn, at 1.7 and 2.6 times the measured."}, "notes": ["BoltzTraP2 interpolated the bands from 420 irreducible k-points. The sums over the Fermi surface are at 300 K, without spin–orbit coupling. The plasma frequency is Drude's, unscreened. All electrons are taken to have one mean free path λ, which isn't calculated. Correlations that make electrons heavier are left out.", "These are the figures of the magnetic order that is given, and can change much with that order."], "caution": "The crystal's structure or ground state is in some doubt; see the notes after the results.", "values": {"plasma_frequency_eV": 2.05, "rms_fermi_velocity_1e5_m_per_s": 2.94, "resistivity_times_mean_free_path_1e-16_ohm_m2": 35.7, "lowest_plasma_frequency_eV": 0.93, "highest_plasma_frequency_eV": 2.42, "resistivity_times_mean_free_path_along_best_axis_1e-16_ohm_m2": 25.8, "resistivity_times_mean_free_path_along_worst_axis_1e-16_ohm_m2": 157, "spin_polarisation_of_current_percent": 5}, "structure": {"cell": {"a": 3.742, "c": 39.645}, "sites": [["Y", "6c", 0, 0, 0.1215], ["Y", "6c", 0, 0, 0.2785], ["C", "6c", 0, 0, 0.4228], ["Te", "3a", 0, 0, 0]], "relaxed_in": "r²SCAN+rVV10", "starting_structure": "a calculated one from the Alexandria database"}, "ground_state": {"method": "r²SCAN+rVV10", "program": "dft", "energy_above_hull_meV_per_atom": 55, "magnetic_order": "ferromagnetic", "kind_of_order_is_decided_in_this_method": false}, "notes_on_the_results": {"notes": ["The plasma frequency is 2.42 eV in the ab plane and 0.93 along c, with a root mean square of 2.05.", "The resistivity times λ is 25.8 × 10⁻¹⁶ Ω m² in the ab plane and 157 along c, with a harmonic mean of 35.7.", "The mean plasma frequency is 1.49 eV for the majority spin and 1.41 eV for the minority spin, which add in squares. In these sums the two spins have 0.23 and 0.20 states per eV and atom, with root-mean-square velocities of 2.90 and 2.98 × 10⁵ m/s. With one relaxation time, the current's spin polarisation is 5%, in favour of the majority spin.", "The remaining notes are on the crystal's structure and ground state.", "DFT often gives a metal weak moments that the real one lacks, so this one's may not be real."]}, "run_times": {"this_property": ["r²SCAN+rVV10 single point with band energies, 5 runs (7 atoms, 675 k-points, spin-polarised): from 15 s (bands at 66 k-points) to 51 s (bands at 420 k-points) on 16 vCPUs (Intel Xeon), summing to 2.0 min.", "BoltzTraP2, band interpolation and Boltzmann transport, 3 runs (7 atoms, 9 bands): from 3 s (66 irreducible k-points) to 5 s (420 irreducible k-points) on 4 vCPUs (Intel Xeon), summing to 11 s.", "Together these used 33 vCPU-minutes."]}}